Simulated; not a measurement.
{"formula": "C12H6Li2O4", "space_group": "P2_1/c", "property": "point defect", "of": {"defect": "S on O's site", "site": ["O", "4e", 0.0776, 0.0351, 0.6913]}, "method": {"name": "r²SCAN+rVV10 supercell at one k-point, searched from several starting structures in PBEsol, relaxed in VASP, given its energies by single points in our DFT code, corrected for its size, and set against HSE06's band edges", "program": "VASP 6.6.1 for the supercells' structures, with our DFT code for their energies, our DFT code for the band edges and the permittivity, and pydefect 0.10.1 for the correction", "known_error": "This sort of defect wasn't checked systematically, but donors' levels deeper than 0.1 eV were 0.4 eV from measured ones on average, and anion vacancies' 0.6 eV; formation energies were 0.5 eV off for Schottky and Frenkel pairs, nearly all in halides, and a like calculation of neutral oxygen vacancies was 0.8 eV off. All those tests but the oxygen vacancies' had VASP's energies for the supercells, and not our DFT code's. The cells weren't relaxed again in our DFT code, which would usually change the energies only slightly."}, "notes": ["Charges from +2 to −2 were calculated, in a supercell of 96 atoms whose images lie 9.9 Å apart. There, at one mean-value k-point, away from Γ, VASP relaxed 15 defect structures with PBEsol, and then, with r²SCAN+rVV10, the best at each charge that the defect held. A relaxation stops, often at its first step in the second functional, once it is predicted to gain under 4 meV more in the first or 8 meV in the second, and that gain is counted. One that runs out of steps may have up to 50 meV left. The size correction (after Kumagai and Oba) uses a static permittivity of 3.3 to 5.7 by axis. Of two sites it is on the one that is lowest at a charge of 0, by 0.24 eV in PBEsol. Its other charges were started only there, and on another site its levels may differ.", "The remaining notes are on the crystal's structure and ground state.", "The gap in r²SCAN+rVV10 is typically 20 to 30% too narrow, by our tests."], "caution": "Some of these results are doubtful; see the notes after them.", "values": {"host_band_gap_eV": 3.26, "stable_charges": [0], "transition_levels": [], "formation_energy_with_fermi_level_at_valence_band_top_eV": {"+1": 1.31, "0": 0.97}, "formation_energy_with_fermi_level_in_mid_gap_eV": 0.97, "growth_for_these_energies": {"chemical_potentials_from_elements_at_0_K_eV": {"S": -0.26, "O": -2.56}, "in_equilibrium_with": ["the phases into which the crystal would decompose, in its place", "elemental C", "solid CH₄ from the Materials Project", "solid H₂O from the Materials Project", "solid Li₂CO₃ from the Materials Project", "solid Li₂S·5H₂O (structure by analogy)"]}}, "structure": {"cell": {"a": 10.192, "b": 5.347, "c": 8.355, "beta": 100.76}, "sites": [["Li", "4e", 0.014, 0.1144, 0.147], ["H", "4e", 0.2732, 0.1774, 0.208], ["H", "4e", 0.2979, 0.6449, 0.4416], ["H", "4e", 0.497, 0.0545, 0.1673], ["C", "4e", 0.1401, 0.611, 0.1127], ["C", "4e", 0.2713, 0.5258, 0.0759], ["C", "4e", 0.3281, 0.2032, 0.6391], ["C", "4e", 0.3415, 0.6792, 0.9892], ["C", "4e", 0.4533, 0.2288, 0.1177], ["C", "4e", 0.4711, 0.6146, 0.9668], ["O", "4e", 0.0776, 0.0351, 0.6913], ["O", "4e", 0.1005, 0.6716, 0.5683]], "relaxed_in": "r²SCAN+rVV10", "starting_structure": "a measured one from the Crystallography Open Database"}, "ground_state": {"method": "r²SCAN+rVV10", "program": "our DFT code", "energy_above_hull_meV_per_atom": 140, "magnetic_order": "none"}, "notes_on_the_results": {"notes": ["Aligned by the mean electrostatic potential, HSE06's valence-band top lies 0.28 eV below r²SCAN+rVV10's, and its conduction-band bottom 0.34 eV above r²SCAN+rVV10's, whose gap is 2.64 eV with the supercell's settings. Unless it is said below, a deep level stays put while those edges move, so its depth changes by that edge's shift.", "The formation energies and levels are from single points in our DFT code with r²SCAN+rVV10, at the same k-point, on the structures that VASP relaxed: the perfect cell's and the defect's at charges of +1 and 0. The elements' energies are our DFT code's too, as the chemical potentials are. The structures, the spins and the orbitals that decide which states count are VASP's. So are r²SCAN's own gap and band edges above.", "The defect is neutral at every Fermi level, with no level in the gap. No positive state was found to be stable in the gap (though the crossing (+1/0) lies only 0.33 eV inside the valence band).", "At a charge of 0, it has 1 C at 1.69 Å, where O had 1 C at 1.27 Å, and lies 0.3 Å off the site.", "By these energies the crystal can't form from H₂ and O₂ at 1000 K and 1 bar (−0.71 eV for H and −1.10 eV for O), so, of the growths that its competing phases allow, the one that needs the least of those gases is taken, whether or not it is the best. These energies put the crystal 140 meV per atom above its competing phases of other formulas, so it is taken as level with them, which narrows the chemical potentials' range or fixes them.", "No growth is in equilibrium with so unstable a crystal. Its own atoms' chemical potentials are on average 0.14 eV higher than those that are used, and one element's may be many times that, which would shift the formation energies, but not the levels. The supercell's shape and volume were held, and the strain around this S reaches its images, so the formation energies may be too high or too low.", "At a charge of +1, where it isn't stable, the last carriers may be the band's own, which only so small a cell holds near the defect. An electron that might trap itself beside it wasn't sought. Only the nearest neighbours are listed, so longer bonds may be left out. HSE06 often makes so wide a gap too narrow, by a few tenths of an eV or, in the widest, by over 2 eV, so levels may lie further from one edge or both than is given, and one just inside the true gap may be missed. The edges' error also passes into the formation energies of charged states, and of those with a shallow or localised carrier.", "The remaining notes are on the crystal's structure and ground state.", "Its volume ends 5% smaller than in the measured structure from which it began."]}, "run_times": {"this_property": ["Our DFT code, r²SCAN single point, 2 runs (48 atoms): 7 s (24 k-points) and 11 s (96 k-points) on 16 vCPUs (AMD EPYC).", "Our DFT code, r²SCAN single point with band energies, 3 runs (48 atoms, 24 k-points): from 14 s (bands at 48 k-points) to 15 s (bands at 74 k-points) on 16 vCPUs (AMD EPYC), summing to 43 s.", "Our DFT code, HSE06 single point with band energies (48 atoms, 30 k-points, bands at 3 k-points): 6.1 min on 16 vCPUs (Intel Xeon).", "Our DFT code, r²SCAN single point with band energies (48 atoms, 50 k-points, bands at 4 k-points): 14 s on 16 vCPUs (Intel Xeon).", "Our DFT code, r²SCAN DFPT Γ-point phonons, permittivity and Born charges with their ground state (48 atoms, 36 k-points, further k-points of its own for the field's response): 3.9 min on 16 vCPUs (Intel Xeon).", "pydefect, finite-size charge corrections, 12 runs: 2 to 4 s each on 4 vCPUs (AMD EPYC), summing to 41 s.", "Our DFT code, r²SCAN+rVV10 single point, 3 runs (96 atoms, 1 k-point): from 13 s to 51 s (spin-polarised, charged cell) on 4 vCPUs (Intel Xeon), summing to 85 s.", "Our DFT code, r²SCAN+rVV10 single point with band energies (48 atoms, 50 k-points, bands at 4 k-points): 47 s on 4 vCPUs (Intel Xeon).", "Its runs, timed or not, include those on the perfect crystal, and any on an element, but not those behind its hull of competing phases."]}}